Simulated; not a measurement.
{"formula": "Tl2TaCl6", "space_group": "C2/m", "property": "relaxed structure and formation energy", "method": {"name": "r²SCAN+rVV10", "program": "our DFT code"}, "notes": ["DFT took every step of the relaxation. No distortion of lower symmetry was looked for, except any that an order of spins or orbitals brings, so the crystal may be unstable against one.", "The values with spin–orbit coupling rest on a further run, with no atom moved and the spins started along c. All the others leave it out. In our tests on six compounds, our DFT code and VASP differed by 0.01 eV per atom on average in the coupling's effect on the formation energy.", "The hull is built from a list of measured and predicted phases of these elements, in the same method. Most of those were relaxed by a learned potential and then loosely by DFT, which in a few left the potential's cell as it was.", "In our tests the cohesive energies of 22 transition metals missed by 0.4 eV per atom on average, and a compound carries its elements' errors in proportion.", "Without spin–orbit coupling, which lowers free atoms of Tl, Pb, Bi and Po, the cohesive energy is too high.", "A label such as Cl1 counts that element's sites, in the structure's order.", "The formation energy is relative to hcp Tl, bcc Ta and Cl₂ molecules.", "Our list of phases has no other structure of this formula, so none was compared.", "Its gap is called direct or indirect in the zone of the magnetic cell, which is twice as large as the crystal's primitive cell and folds its bands.", "Without a U, the gap in r²SCAN+rVV10 of a compound with moments on an open d shell can be several times too narrow.", "The magnetic orders were compared without spin–orbit coupling, which is strong on Ta, and can change which is lowest.", "r²SCAN+rVV10 can choose the wrong magnetic order, or give one to a crystal that really has none."], "values": {"formation_energy_eV_per_atom": -1.464, "energy_above_hull_meV_per_atom": 18, "cohesive_energy_eV_per_atom": 3.79, "band_gap_eV": 0.38, "gap_is_direct": false, "least_direct_gap_eV": 0.54, "density_g_per_cm3": 5.66, "volume_Å3_per_atom": 26.17, "magnetic_order": "antiferromagnetic", "kind_of_order_is_decided_in_this_method": true, "net_moment_μB_per_formula_unit": 0.0, "formation_energy_with_spin_orbit_eV_per_atom": -1.421, "band_gap_with_spin_orbit_eV": 0.36, "dimensions_of_bonding": 3, "is_polar": false, "nearest_neighbours_Å": {"Ta–Cl": 2.36, "Tl–Cl": 3.27}, "neighbours": {"Tl": "12 Cl at 3.27 to 3.63 Å [TlCl₁₂ anticuboctahedron]", "Ta": "6 Cl (2 at 2.36 and 4 at 2.43 Å) [TaCl₆ octahedron]", "Cl1": "1 Ta at 2.36 Å and 4 Tl (3 at 3.54 and 1 at 3.58 Å)", "Cl2": "1 Ta at 2.43 Å and 4 Tl at 3.27 to 3.63 Å"}, "lowest_mixture_of_other_formulas": [{"formula": "TlTaCl6", "space_group": "C2/c", "share_of_atoms": 0.556, "formation_energy_eV_per_atom": -1.597, "structure_is_from": "the Materials Project"}, {"formula": "TlCl", "space_group": "Pm-3m", "share_of_atoms": 0.25, "formation_energy_eV_per_atom": -1.214, "structure_is_from": "the Materials Project"}, {"formula": "Tl2Ta3Cl9", "space_group": "C2/m", "share_of_atoms": 0.194, "formation_energy_eV_per_atom": -1.495, "structure_is_from": "the Materials Project"}], "energy_above_that_mixture_meV_per_atom": 18}, "structure": {"cell": {"a": 11.719, "b": 7.066, "c": 5.688, "beta": 90.88}, "sites": [["Tl", "4i", 0.3432, 0, 0.7658], ["Ta", "2a", 0, 0, 0], ["Cl", "4i", 0.1607, 0, 0.2552], ["Cl", "8j", 0.0883, 0.2492, 0.7708]], "relaxed_in": "r²SCAN+rVV10", "before_relaxation": {"source": "a calculated one from the Alexandria database", "space_group": "C2/m", "cell": {"a": 12.318, "b": 7.121, "c": 6.165, "beta": 90.67}, "sites": [["Tl", "4i", 0.3321, 0, 0.8109], ["Ta", "2a", 0, 0, 0], ["Cl", "4i", 0.1624, 0, 0.2245], ["Cl", "8j", 0.0803, 0.2422, 0.7784]]}}, "notes_on_the_results": {"notes": ["Through its 12 Cl, Tl shares faces with 8 Tl and 3 Ta, and corners with 6 Tl and 3 Ta. Through its 6 Cl, Ta shares faces with 6 Tl, and corners with 6 Tl.", "The crystal's strongest bonds, judged by their lengths, formed layers before its relaxation, and now form a three-dimensional network. A bond that joins them, Tl–Cl, has shortened from 4.15 to 3.58 Å.", "Spin–orbit coupling changes the gap by at most a third, and on average narrows the direct gaps by under a third of the least one, so the bands are taken not to be inverted by it."], "on_the_method": {"known_error": "On compounds with a large volume per atom in our tests, it missed measured formation enthalpies by 0.06 eV per atom and volumes by 1.7% on average. Its competing phases and elements may have used any of our builds. Put on one zero, their energies agreed within 0.13 meV per atom in nine of ten, but about one magnetic run in fifty ended in another state."}}, "run_times": {"relaxation_and_ground_state": ["The learned potential PET-MAD, first guess at the structure, which DFT may not use (9 atoms): 10 s on 4 vCPUs (AMD EPYC).", "Our DFT code, r²SCAN+rVV10 single point, 10 runs (9 atoms): from 10 s (50 k-points, light settings) to 45 s (48 k-points, spin-polarised) on 4 vCPUs (Intel Xeon), summing to 3.8 min.", "Our DFT code, r²SCAN+rVV10 single point, 28 runs (spin-polarised): from 3 s (9 atoms, 90 k-points, light settings) to 2.6 min (36 atoms, 36 k-points, light settings) on 16 vCPUs, summing to 9.0 min.", "Our DFT code, r²SCAN+rVV10 relaxation, 13 runs (spin-polarised): from 9 s (9 atoms, 48 k-points, 2 steps) to 2.3 min (18 atoms, 50 k-points, 15 steps) on 16 vCPUs, summing to 8.5 min.", "Our DFT code, r²SCAN+rVV10 single point with band energies, 4 runs (18 atoms, spin-polarised): from 6 s (24 k-points, bands at 14 k-points) to 73 s (120 k-points, bands at 60 k-points) on 16 vCPUs, summing to 2.0 min.", "Our DFT code, r²SCAN+rVV10+SOC single point with band energies, 2 runs (18 atoms, 24 k-points): 50 s (bands at 14 k-points) and 86 s (with a search for the band edges over many further k-points) on 16 vCPUs (Intel Xeon).", "Together these used 6.1 vCPU-hours."]}}